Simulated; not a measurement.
{"material": "amorphous SiO₂/largely crystalline HfO₂ with an oxide layer of 50% Ag and 50% Sr, at 10.9×10¹⁴ cations/cm²", "family": "thinner and thicker dipole layers between amorphous silica and largely crystalline hafnia", "design": {"dopant": "Ag", "codopant": "Sr", "share": 50, "cations": 12}, "added_cations_1e14_per_cm2": {"Ag": 5.44, "Sr": 5.44}, "method": "Learned potentials made this structure. NEP89 quenched the two films, and PET-MAD relaxed them, and then, with every mass set to 25 u, melted the middle of the stack at 5000 K, held it at 3200 K for 4.5 ps, cooled it to 1400 K in 9 ps and then to 100 K, and relaxed it. r²SCAN at 500 eV (PAW, Γ point, dipole correction) then relaxed it for up to 12 steps, towards 0.12 eV/Å. Atoms tagged 0 stayed where the potentials put them, and those tagged 2 moved as one body. The undoped stacks' and crystalline oxides' values were calculated beforehand in the DFT code, with the same PAW files. A threshold shift is the vacuum step of a blank, which is the same stack with a layer of HfO₂, less this stack's. The blank's layer has as many cations as this one. What HSE06 adds to the blank is taken from a blank with eight. No cell was tested for whether bonds still join the silica to the hafnia.", "check_against_measurements": "At this dose the method failed its check. With La, Al and Y, mean shifts from the blank were 0.37 V off, where predicting no shift gives 0.29, though the three came out in the measured order. From the stack with no layer, which wasn't the check's zero, they were 0.20 V off. The measured values were interpolated or scaled from other doses, and the other elements and quantities are unchecked at this one. No measured shift was compared for Ag. Measured with Sr alone, in other stacks: the most negative of five caps of unknown dose (Kirsch et al., Applied Physics Letters, 2008), whose shifts were 0.25 to 0.6 V in size (Sivasubramani et al., VLSI Symposium 2007).", "limits": "There is no silicon channel, gate metal or fixed charge, and the layer was put at the interface by hand. The potentials have no explicit long-range electrostatics. PET-MAD's energies favour large dipoles more than r²SCAN's do, so it probably exaggerates differences between layers. The slab's free faces can set its gap. The melt's height is fixed by an assumed volume for each oxide, which the added thickness mostly repeats.", "note": "This is one small glass. Its step scatters from glass to glass by 0.6 to 1.2 V, depending on the layer, so only the mean of many is a prediction. A state's shares are as the DFT code divides it among the atoms, and another division would give other shares.", "zero_of_the_shifts": "The blank only adds HfO₂ to HfO₂, which should shift nothing, yet its vacuum step lies 0.41 ± 0.05 V from that of the stack with no layer, for an unknown cause. So the zero of these shifts is unsure by about that much, and those from the blank were mostly more negative than the measured ones.", "threshold_shift_of_all_cells_V": {"mean": -1.502, "standard_error": 0.084, "cells": 121, "mean_from_the_stack_with_no_layer": -1.075}, "r2SCAN": {"vacuum_step_hafnia_less_silica_eV": 0.141, "slab_gap_eV": 1.438, "highest_filled_state_shares": {"Si": 0.0, "O": 0.41, "Hf": 0.03, "Sr": 0.01, "Ag": 0.55}, "lowest_empty_state_shares": {"Si": 0.06, "O": 0.39, "Hf": 0.0, "Sr": 0.02, "Ag": 0.53}, "threshold_shift_V": -1.993, "largest_force_left_eV_per_angstrom": 0.692, "dopants": {"Ag": {"effective_coordination_number": 2.98, "oxygen_bond_angstrom": 2.289, "share_of_its_oxygens_on_Si": 0.67, "share_of_its_oxygens_on_Hf": 0.53}, "Sr": {"effective_coordination_number": 4.88, "oxygen_bond_angstrom": 2.5, "share_of_its_oxygens_on_Si": 0.56, "share_of_its_oxygens_on_Hf": 0.56}}, "Si_O_Si_bridges": 39, "oxygens_on_one_Si": 19, "O_O_bonds": 0}, "structure_from_the_learned_potentials": {"cell_angstrom": [10.5, 10.5, 30.0], "elements": "Si O O O O O O Si O Si O O Si O Si Si O O O O O O O Si O Si Si Si O Si O O Si O Si O O O Si Si O O O O O O Si Si O O O O O O Si Si O O O O O Si Si O O O O Si O Si O Si Hf O O Hf O O Hf Hf Hf O O Hf O O Hf O O O O O O Hf Hf O O Hf O O O O O O O O Hf O O Hf O O Hf Hf O O Hf O O O O O O Hf O Hf O O O Hf O O O Hf Hf Hf Hf O O O O O Hf Hf O Sr O Sr O Ag O Sr Ag Sr O O Ag Sr Ag Ag Sr O O Ag O", "tags": "111010101010111010011001010101100011111010010110000111001101001101000001211112221112221121212212111211121112221221221211222121111212212121212222111111111111111111111", "positions_angstrom": [[7.921, 5.904, 11.888], [2.152, 0.345, 10.914], [4.396, 6.69, 10.448], [4.388, 4.452, 6.146], [7.46, 2.762, 13.684], [7.135, 4.186, 6.079], [3.365, 2.529, 12.157], [8.097, 5.47, 6.454], [6.898, 5.939, 13.09], [2.338, 1.19, 5.89], [6.397, 0.94, 9.873], [5.652, 2.505, 7.523], [5.002, 7.956, 9.681], [7.36, 5.726, 10.385], [0.27, 1.537, 14.352], [0.326, 8.301, 8.515], [8.221, 10.019, 11.04], [5.387, 7.601, 8.124], [7.51, 8.94, 7.057], [5.841, 0.142, 12.223], [4.537, 7.318, 20.854], [2.685, 3.723, 7.858], [7.8, 0.941, 7.648], [8.879, 3.55, 13.45], [9.202, 10.196, 5.502], [6.568, 10.166, 10.896], [0.176, 9.542, 5.833], [2.498, 9.273, 10.664], [9.549, 5.746, 5.754], [2.742, 1.847, 10.89], [8.742, 7.346, 11.873], [5.148, 8.707, 5.862], [6.307, 1.23, 8.295], [0.181, 9.492, 7.447], [0.936, 9.17, 13.032], [9.563, 1.354, 15.431], [9.496, 8.265, 9.467], [3.929, 9.174, 9.943], [7.45, 4.685, 9.145], [5.132, 10.328, 6.118], [3.476, 4.681, 16.195], [1.743, 5.409, 5.918], [5.978, 4.854, 8.36], [9.15, 4.164, 14.918], [0.517, 6.892, 7.725], [3.607, 1.99, 9.489], [6.097, 8.073, 16.253], [0.481, 6.482, 6.151], [0.49, 7.967, 5.365], [2.345, 2.781, 5.433], [3.814, 0.568, 5.573], [6.32, 8.658, 10.336], [1.534, 8.576, 9.547], [10.026, 2.395, 13.049], [2.765, 4.144, 6.288], [6.256, 7.944, 6.793], [7.835, 3.224, 9.595], [5.009, 6.969, 15.658], [8.501, 5.274, 8.03], [4.166, 1.464, 17.541], [6.557, 0.323, 5.455], [7.849, 10.387, 6.386], [5.967, 2.39, 20.784], [10.429, 9.301, 11.749], [1.267, 0.123, 5.261], [1.328, 2.518, 9.937], [5.297, 0.058, 7.744], [2.272, 2.344, 8.604], [1.971, 1.234, 7.474], [5.749, 4.013, 6.969], [7.004, 6.656, 6.174], [9.164, 8.656, 11.009], [9.916, 2.191, 24.304], [1.683, 3.97, 21.104], [4.294, 5.802, 18.876], [0.523, 7.159, 17.806], [9.427, 5.677, 18.834], [3.518, 3.94, 24.731], [2.076, 7.439, 23.209], [4.666, 5.688, 24.297], [5.092, 5.433, 17.01], [9.746, 3.692, 20.486], [6.899, 5.419, 19.205], [9.914, 5.69, 24.313], [5.916, 5.689, 22.712], [5.958, 0.438, 24.678], [0.682, 2.081, 20.526], [9.878, 0.459, 20.161], [8.766, 7.442, 24.739], [1.846, 7.515, 21.097], [8.77, 0.447, 24.739], [1.799, 0.428, 21.13], [8.767, 3.939, 24.734], [4.665, 9.186, 24.303], [5.699, 9.055, 20.626], [0.666, 9.184, 22.727], [7.089, 3.71, 21.162], [0.341, 5.542, 20.604], [1.176, 2.261, 18.629], [0.709, 3.942, 24.677], [7.052, 7.404, 20.985], [7.344, 8.401, 15.29], [9.76, 7.59, 20.44], [3.194, 9.187, 22.915], [0.425, 6.149, 16.172], [9.304, 8.236, 17.718], [3.069, 7.556, 19.352], [8.445, 2.192, 22.915], [0.71, 0.44, 24.677], [7.331, 7.441, 23.205], [4.265, 9.314, 19.259], [3.518, 7.438, 24.73], [9.917, 9.19, 24.314], [8.055, 7.336, 19.086], [8.444, 9.193, 22.928], [3.19, 5.689, 22.914], [8.177, 3.851, 19.26], [0.672, 2.189, 22.722], [4.74, 3.511, 20.637], [6.716, 2.287, 19.247], [0.664, 5.693, 22.725], [3.196, 2.188, 22.92], [5.959, 3.945, 24.677], [5.47, 5.512, 20.599], [3.518, 0.437, 24.733], [5.683, 0.358, 18.048], [2.525, 7.526, 17.353], [7.064, 9.347, 19.149], [6.646, 7.119, 17.478], [7.332, 0.442, 23.211], [1.316, 8.931, 18.941], [8.443, 5.692, 22.924], [5.958, 7.435, 24.673], [7.776, 2.698, 15.914], [7.329, 3.942, 23.205], [0.412, 9.273, 20.665], [4.665, 2.189, 24.31], [6.248, 3.914, 16.36], [5.919, 2.195, 22.727], [0.623, 8.04, 14.084], [0.708, 7.441, 24.687], [5.919, 9.185, 22.72], [2.08, 3.938, 23.205], [2.081, 0.438, 23.206], [2.336, 8.728, 12.206], [3.836, 2.469, 15.376], [5.339, 9.418, 16.709], [0.623, 3.804, 16.778], [7.041, 1.04, 16.731], [3.572, 5.168, 9.3], [1.526, 5.927, 19.094], [9.058, 6.824, 14.781], [5.022, 5.309, 12.107], [2.578, 6.828, 15.124], [8.978, 4.646, 12.224], [0.9, 0.167, 13.69], [2.422, 0.262, 18.257], [9.213, 0.205, 17.744], [6.595, 9.626, 13.839], [3.212, 3.172, 19.055], [9.387, 1.828, 10.592], [8.855, 3.05, 17.566], [1.476, 2.376, 14.988], [5.567, 2.517, 12.512], [5.77, 0.698, 20.821]]}, "structure_after_r2SCAN": {"cell_angstrom": [10.5, 10.5, 30.0], "elements": "Si O O O O O O Si O Si O O Si O Si Si O O O O O O O Si O Si Si Si O Si O O Si O Si O O O Si Si O O O O O O Si Si O O O O O O Si Si O O O O O Si Si O O O O Si O Si O Si Hf O O Hf O O Hf Hf Hf O O Hf O O Hf O O O O O O Hf Hf O O Hf O O O O O O O O Hf O O Hf O O Hf Hf O O Hf O O O O O O Hf O Hf O O O Hf O O O Hf Hf Hf Hf O O O O O Hf Hf O Sr O Sr O Ag O Sr Ag Sr O O Ag Sr Ag Ag Sr O O Ag O", "tags": "111010101010111010011001010101100011111010010110000111001101001101000001211112221112221121212212111211121112221221221211222121111212212121212222111111111111111111111", "positions_angstrom": [[8.064, 5.76, 11.825], [2.284, 0.248, 10.909], [4.58, 6.506, 10.527], [4.388, 4.452, 6.146], [7.53, 2.566, 13.239], [7.135, 4.186, 6.079], [3.297, 2.53, 12.145], [8.097, 5.47, 6.454], [7.183, 5.7, 13.122], [2.338, 1.19, 5.89], [6.439, 0.877, 9.854], [5.652, 2.505, 7.523], [5.05, 7.797, 9.713], [7.348, 5.614, 10.392], [0.215, 1.334, 14.135], [0.326, 8.301, 8.515], [8.163, 9.94, 11.112], [5.387, 7.601, 8.124], [7.51, 8.94, 7.057], [5.652, 0.149, 12.114], [4.433, 6.997, 20.44], [2.685, 3.723, 7.858], [7.8, 0.941, 7.648], [8.953, 3.373, 13.199], [9.202, 10.196, 5.502], [6.512, 10.104, 10.902], [0.176, 9.542, 5.833], [2.529, 9.165, 10.648], [9.549, 5.746, 5.754], [2.694, 1.787, 10.899], [8.804, 7.234, 11.77], [5.148, 8.707, 5.862], [6.307, 1.23, 8.295], [0.181, 9.492, 7.447], [0.917, 9.033, 12.948], [9.423, 0.993, 15.036], [9.466, 8.298, 9.416], [3.946, 8.976, 9.948], [7.454, 4.641, 9.116], [5.132, 10.328, 6.118], [3.477, 4.42, 15.742], [1.743, 5.409, 5.918], [5.978, 4.854, 8.36], [9.133, 3.868, 14.71], [0.517, 6.892, 7.725], [3.625, 2.058, 9.532], [5.972, 7.79, 15.813], [0.481, 6.482, 6.151], [0.49, 7.967, 5.365], [2.345, 2.781, 5.433], [3.814, 0.568, 5.573], [6.335, 8.584, 10.344], [1.533, 8.563, 9.52], [10.098, 2.209, 12.797], [2.765, 4.144, 6.288], [6.256, 7.944, 6.793], [7.76, 3.135, 9.461], [4.977, 6.651, 15.096], [8.501, 5.274, 8.03], [4.0, 1.135, 17.005], [6.557, 0.323, 5.455], [7.849, 10.387, 6.386], [5.839, 2.026, 20.376], [10.43, 9.262, 11.664], [1.267, 0.123, 5.261], [1.31, 2.378, 9.936], [5.297, 0.058, 7.744], [2.272, 2.344, 8.604], [1.971, 1.234, 7.474], [5.749, 4.013, 6.969], [7.004, 6.656, 6.174], [9.139, 8.605, 10.982], [9.744, 1.817, 23.879], [1.528, 3.601, 20.675], [4.166, 5.487, 18.461], [0.471, 6.866, 17.441], [9.244, 5.236, 18.407], [3.346, 3.566, 24.306], [1.904, 7.065, 22.784], [4.495, 5.314, 23.872], [5.053, 5.125, 16.618], [9.604, 3.29, 20.025], [6.712, 5.038, 18.724], [9.742, 5.317, 23.888], [5.744, 5.315, 22.287], [5.786, 0.064, 24.253], [0.526, 1.68, 20.101], [9.722, 0.078, 19.722], [8.595, 7.068, 24.314], [1.714, 7.177, 20.663], [8.598, 0.073, 24.314], [1.641, 0.039, 20.705], [8.596, 3.565, 24.309], [4.493, 8.812, 23.878], [5.641, 8.713, 20.19], [0.494, 8.81, 22.302], [6.989, 3.296, 20.717], [0.213, 5.111, 20.179], [1.128, 1.862, 18.268], [0.537, 3.568, 24.252], [6.93, 6.992, 20.537], [7.237, 8.224, 14.933], [9.645, 7.231, 19.893], [3.022, 8.813, 22.49], [0.423, 5.828, 15.833], [9.17, 7.795, 17.204], [2.987, 7.258, 18.967], [8.274, 1.818, 22.49], [0.538, 0.067, 24.252], [7.16, 7.067, 22.78], [4.185, 9.033, 18.875], [3.346, 7.065, 24.304], [9.745, 8.816, 23.889], [7.932, 6.945, 18.64], [8.273, 8.819, 22.503], [3.018, 5.315, 22.489], [8.01, 3.473, 18.829], [0.501, 1.816, 22.296], [4.614, 3.162, 20.262], [6.452, 1.923, 18.773], [0.492, 5.32, 22.3], [3.025, 1.814, 22.495], [5.787, 3.572, 24.252], [5.328, 5.178, 20.173], [3.347, 0.063, 24.308], [5.475, 0.069, 17.603], [2.488, 7.226, 16.976], [6.99, 8.944, 18.689], [6.519, 6.777, 16.99], [7.16, 0.068, 22.786], [1.199, 8.618, 18.514], [8.272, 5.318, 22.499], [5.786, 7.061, 24.248], [7.699, 2.361, 15.513], [7.157, 3.568, 22.78], [0.284, 8.924, 20.247], [4.493, 1.815, 23.885], [6.231, 3.636, 15.992], [5.747, 1.821, 22.302], [0.535, 7.915, 13.973], [0.536, 7.067, 24.262], [5.747, 8.811, 22.295], [1.908, 3.565, 22.78], [1.91, 0.064, 22.781], [2.313, 8.55, 12.143], [3.665, 2.228, 14.867], [5.143, 9.067, 16.314], [0.493, 3.564, 16.632], [6.854, 0.7, 16.241], [4.355, 4.288, 10.198], [1.387, 5.551, 18.672], [8.994, 6.646, 14.709], [5.112, 6.538, 12.754], [2.471, 6.502, 14.754], [9.14, 4.499, 12.005], [1.024, 0.023, 13.573], [2.249, -0.156, 17.564], [8.986, -0.226, 17.323], [6.468, 9.766, 13.791], [3.182, 2.77, 18.611], [9.276, 1.674, 10.468], [8.728, 2.572, 17.212], [1.318, 2.225, 14.845], [5.608, 2.723, 12.139], [5.816, 0.319, 20.475]]}, "run_times": ["melt and quench of 2 cells with the learned potential PET-MAD, 64 runs (165 atoms): 2,866 to 7,043 s each on 4 vCPUs (AMD EPYC, Intel Xeon).", "r²SCAN relaxation, 124 runs (165 atoms): 115 to 1,288 s each on 16 vCPUs (AMD EPYC, Intel Xeon).", "HSE06 single point, 4 runs (165 atoms): 513 to 999 s each on 16 vCPUs (AMD EPYC, Intel Xeon)."]}